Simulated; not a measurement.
{"formula": "ZrCuP", "space_group": "I4/mmm", "property": "relaxed structure and formation energy", "method": {"name": "r²SCAN", "program": "dft", "known_error": "On compounds other than oxides and halides in our tests, it missed measured formation enthalpies by 0.06 eV per atom and volumes by 1.6% on average. Its competing phases and elements may have used any of our builds. Put on one zero, their energies agreed within 0.13 meV per atom in nine of ten, but about one magnetic run in fifty ended in another state."}, "notes": ["A learned potential took the relaxation's first steps, and DFT finished it. No distortion of lower symmetry was looked for, except any that an order of spins or orbitals brings, so the crystal may be unstable against one.", "The hull is built from a list of measured and predicted phases of these elements, in the same method. Most of those were relaxed by a learned potential and then loosely by DFT, which in a few left the potential's cell as it was.", "In our tests the cohesive energies of 22 transition metals missed by 0.4 eV per atom on average, and a compound carries its elements' errors in proportion.", "The states at the Fermi level are averaged over about 0.1 eV.", "The formation energy is relative to ω-Zr (lower in r²SCAN than its usual form), fcc Cu and black P (measured enthalpies usually start from red P or else from white P, which lies higher).", "Our list of phases has no other structure of this formula, so none was compared."], "structure": {"cell": {"a": 3.686, "c": 13.327}, "sites": [["Zr", "4e", 0, 0, 0.1708], ["Cu", "4c", 0, 0.5, 0], ["P", "4e", 0, 0, 0.3699]], "relaxed_in": "r²SCAN", "before_relaxation": {"source": "a calculated one from the Alexandria database", "space_group": "I4/mmm", "cell": {"a": 3.691, "c": 13.449}, "sites": [["Zr", "4e", 0, 0, 0.1722], ["Cu", "4c", 0, 0.5, 0], ["P", "4e", 0, 0, 0.3708]]}}, "values": {"formation_energy_eV_per_atom": -0.941, "energy_above_hull_meV_per_atom": 97, "cohesive_energy_eV_per_atom": 5.26, "band_gap_eV": 0.0, "states_at_fermi_level_per_eV_per_atom": 0.37, "unenhanced_sommerfeld_coefficient_mJ_per_K2_per_mol_of_atoms": 0.86, "density_g_per_cm3": 6.81, "volume_Å3_per_atom": 15.09, "magnetic_order": "none", "dimensions_of_bonding": 3, "is_polar": false, "nearest_neighbours_Å": {"Cu–P": 2.53, "Zr–P": 2.65}, "neighbours": {"Zr": "5 P (1 at 2.65 and 4 at 2.66 Å), 4 Cu at 2.93 Å and 8 Zr (4 at 3.35 and 4 at 3.69 Å)", "Cu": "4 P at 2.53 Å, 4 Cu at 2.61 Å and 4 Zr at 2.93 Å", "P": "4 Cu at 2.53 Å and 5 Zr (1 at 2.65 and 4 at 2.66 Å)"}, "lowest_mixture_of_other_formulas": [{"formula": "ZrP", "space_group": "P6_3/mmc", "share_of_atoms": 0.667, "formation_energy_eV_per_atom": -1.557, "structure_is_from": "the Materials Project"}, {"formula": "Cu", "share_of_atoms": 0.333}], "energy_above_that_mixture_meV_per_atom": 97}, "notes_on_the_results": {"notes": ["Through its 5 P, Zr shares edges with 8 Zr and 4 Cu, and corners with 4 Zr (Zr–P–Zr 156°) and 12 Cu. Through its 4 P, Cu shares edges with 4 Zr and 6 Cu, and corners with 12 Zr.", "No lower state came from starting with parallel spins."]}, "run_times": {"relaxation_and_ground_state": ["The learned potential PET-MAD, first guess at the structure, which DFT may not use (6 atoms): 13 s on 4 vCPUs (AMD EPYC).", "r²SCAN single point, 5 runs (6 atoms): from 5 s (400 k-points, light settings) to 9 s (1,125 k-points) on 4 vCPUs, summing to 38 s.", "r²SCAN relaxation (6 atoms, 400 k-points, 6 steps): 12 s on 4 vCPUs (AMD EPYC).", "r²SCAN relaxation (6 atoms, 1,125 k-points, 5 steps): 8 s on 16 vCPUs (AMD EPYC).", "r²SCAN single point with band energies (6 atoms, 512 k-points, bands at 223 k-points): 15 s on 4 vCPUs (AMD EPYC).", "Together these used 7.3 vCPU-minutes."]}}